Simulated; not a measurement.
{"material": "amorphous SiO₂/largely crystalline HfO₂ with an oxide layer of 75% Mo and 25% V", "family": "dipole layers between amorphous silica and largely crystalline hafnia", "design": {"dopant": "V", "codopant": "Mo", "share": 75}, "added_cations_1e14_per_cm2": {"Mo": 5.44, "V": 1.81}, "method": "Learned potentials made this structure. NEP89 quenched the two films, and PET-MAD relaxed them, and then, with every mass set to 25 u, melted the middle of the stack at 5000 K, held it at 3200 K for 4.5 ps, cooled it to 1400 K in 9 ps and then to 100 K, and relaxed it. r²SCAN at 500 eV (PAW, Γ point, dipole correction) then relaxed it for up to 12 steps, towards 0.12 eV/Å. Atoms tagged 0 stayed where the potentials put them, and those tagged 2 moved as one body. The undoped stacks' and crystalline oxides' values were calculated beforehand in the DFT code, with the same PAW files. A threshold shift is the vacuum step of a blank, which is the same stack with a layer of HfO₂, less this stack's.", "check_against_measurements": "This method missed its check: for six elements, differences between mean shifts were 0.32 V off, where 0.25 was allowed and predicting no change gives 0.44. That supports a large change's direction, and not its size. The other quantities are unchecked. No measured shift was compared for Mo. No measured shift was compared for V.", "limits": "There is no silicon channel, gate metal or fixed charge, and the layer was put at the interface by hand. The potentials have no explicit long-range electrostatics. PET-MAD's energies favour large dipoles more than r²SCAN's do, so it probably exaggerates differences between layers. The slab's free faces can set its gap. The melt's height is fixed by an assumed volume for each oxide, which the added thickness mostly repeats.", "note": "This is one small glass. Its step scatters from glass to glass by 0.6 to 1.2 V, depending on the layer, so only the mean of many is a prediction. A state's shares are as the DFT code divides it among the atoms, and another division would give other shares.", "zero_of_the_shifts": "The blank only adds HfO₂ to HfO₂, which should shift nothing, yet its vacuum step lies 0.26 ± 0.05 V from that of the stack with no layer, for an unknown cause. So the zero of these shifts is unsure by about that much, and those from the blank were mostly more negative than the measured ones. This layer's mean shift is negative from the blank and positive from the stack with no layer, so the calculation doesn't show which way it moves a threshold.", "threshold_shift_of_all_cells_V": {"mean": -0.216, "standard_error": 0.086, "cells": 121, "mean_from_the_stack_with_no_layer": 0.033}, "r2SCAN": {"vacuum_step_hafnia_less_silica_eV": -1.232, "slab_gap_eV": 1.896, "highest_filled_state_shares": {"O": 0.94, "Si": 0.0, "Hf": 0.05, "Mo": 0.0, "V": 0.0}, "lowest_empty_state_shares": {"O": 0.37, "Si": 0.01, "Hf": 0.0, "Mo": 0.54, "V": 0.08}, "threshold_shift_V": -0.318, "largest_force_left_eV_per_angstrom": 0.086, "dopants": {"Mo": {"effective_coordination_number": 4.11, "oxygen_bond_angstrom": 1.797, "share_of_its_oxygens_on_Si": 0.04, "share_of_its_oxygens_on_Hf": 0.48}, "V": {"effective_coordination_number": 3.88, "oxygen_bond_angstrom": 1.708, "share_of_its_oxygens_on_Si": 0.12, "share_of_its_oxygens_on_Hf": 0.5}}, "Si_O_Si_bridges": 47, "oxygens_on_one_Si": 2, "O_O_bonds": 0}, "structure_from_the_learned_potentials": {"cell_angstrom": [10.5, 10.5, 31.0], "elements": "O O Si O O O O O O O Si O O O Si Si O O Si Si O O Si Si O O Si O Si Si O Si Si Si Si Si O Si Si O Si O Si O O O O O Si O O O O O O Si O O O O O O O Si O O Si O O O O O Hf O O Hf O O O O O Hf Hf Hf O Hf O O O O Hf O O O Hf O O Hf Hf O O O O O O O Hf O O O Hf Hf Hf O O O O O O O O Hf O O O Hf Hf Hf O Hf O Hf O O Hf O O O O Hf Hf Hf O O O O Mo O O O O O Mo V O O V O O O Mo O O O O O Mo O O O Mo Mo O O O", "tags": "0101110100101101000010010111110001110000000001010000111101111101111110002112122122111122222122111122112112122111211221212211211212222112112212211111111111111111111111111111111", "positions_angstrom": [[8.918, 8.432, 8.539], [3.138, 0.073, 12.378], [9.775, 1.052, 7.305], [7.993, 10.298, 10.28], [9.614, 8.367, 11.208], [5.581, 0.594, 11.224], [4.837, 8.443, 8.137], [10.006, 6.54, 13.124], [6.283, 1.078, 8.752], [0.777, 1.049, 6.718], [6.223, 8.004, 12.087], [5.702, 6.305, 5.708], [0.913, 10.471, 10.878], [4.844, 6.534, 10.097], [7.134, 6.383, 6.58], [1.536, 10.327, 12.371], [3.78, 4.45, 5.453], [2.109, 9.531, 5.593], [1.842, 8.138, 6.434], [5.511, 2.351, 8.107], [9.401, 8.861, 13.946], [2.535, 3.349, 7.407], [4.111, 5.93, 6.104], [7.952, 3.902, 10.569], [6.579, 3.515, 7.884], [1.14, 8.818, 12.795], [0.508, 1.299, 10.069], [4.033, 4.795, 11.848], [10.164, 8.114, 12.726], [8.465, 8.751, 10.113], [4.159, 5.885, 7.728], [8.142, 3.76, 7.606], [2.794, 3.078, 8.976], [0.744, 2.526, 12.62], [2.506, 4.443, 11.455], [10.254, 5.089, 12.453], [8.94, 2.442, 7.005], [2.239, 0.499, 6.291], [9.228, 8.556, 6.948], [8.087, 7.658, 6.179], [5.133, 6.892, 8.571], [8.111, 5.044, 6.581], [3.501, 2.99, 6.142], [4.367, 2.756, 9.176], [4.866, 2.257, 6.632], [10.453, 2.346, 11.185], [2.849, 6.98, 5.785], [6.489, 4.582, 10.703], [3.508, 9.333, 8.466], [3.264, 0.193, 7.572], [6.653, 6.576, 8.123], [2.259, 8.384, 8.003], [7.158, 7.98, 10.741], [1.189, 5.356, 11.724], [2.243, 3.041, 12.24], [4.293, 10.109, 11.345], [0.204, 7.961, 6.491], [2.449, 4.364, 9.844], [7.596, 2.318, 10.784], [5.972, 6.453, 12.47], [4.786, 8.652, 11.772], [0.884, 1.044, 13.279], [8.663, 4.085, 9.117], [6.872, 0.957, 10.281], [3.53, 9.885, 9.948], [8.946, 4.691, 11.582], [5.341, 5.538, 11.281], [1.859, 1.863, 9.421], [10.5, 3.751, 13.401], [9.102, 10.183, 6.696], [2.8, 1.732, 5.36], [9.939, 0.973, 8.925], [10.366, 8.01, 25.213], [5.264, 7.884, 21.853], [8.547, 10.115, 21.933], [6.865, 2.762, 25.216], [3.435, 2.269, 19.888], [1.618, 4.055, 25.588], [3.365, 1.287, 23.826], [5.091, 3.764, 17.471], [10.364, 9.262, 23.63], [3.365, 2.761, 25.214], [6.65, 9.353, 21.457], [10.426, 9.148, 21.555], [3.47, 7.168, 20.19], [10.445, 3.882, 21.55], [8.616, 1.616, 25.64], [3.365, 6.538, 23.828], [6.866, 6.537, 23.828], [8.614, 9.305, 25.588], [8.616, 5.425, 24.115], [1.689, 8.079, 21.638], [10.366, 6.539, 23.824], [1.614, 1.614, 25.638], [8.948, 8.071, 19.0], [0.632, 1.623, 19.428], [5.279, 2.808, 21.55], [8.822, 1.076, 19.623], [3.366, 8.011, 25.215], [5.115, 1.615, 25.639], [1.418, 0.164, 21.936], [7.53, 7.604, 15.655], [10.365, 1.288, 23.827], [4.996, 10.412, 22.034], [8.646, 4.81, 22.049], [5.116, 6.865, 25.64], [7.297, 3.284, 21.635], [6.864, 9.26, 23.631], [10.364, 4.012, 23.633], [2.273, 2.811, 17.224], [5.363, 6.434, 20.355], [5.437, 2.768, 19.363], [6.867, 8.01, 25.215], [1.663, 5.232, 21.844], [10.337, 4.785, 19.803], [5.111, 4.056, 25.588], [8.612, 4.057, 25.59], [4.422, 4.604, 19.824], [6.866, 1.288, 23.828], [6.942, 1.508, 20.311], [8.618, 6.864, 25.64], [5.115, 0.174, 24.115], [7.49, 4.671, 16.65], [9.148, 2.351, 21.266], [3.365, 4.011, 23.63], [3.593, 3.88, 21.503], [8.879, 4.434, 18.358], [1.614, 0.175, 24.112], [5.043, 5.336, 22.053], [5.115, 5.425, 24.115], [5.114, 9.305, 25.588], [8.614, 0.176, 24.115], [6.865, 4.01, 23.632], [2.757, 10.171, 19.917], [3.562, 8.911, 21.435], [1.613, 9.306, 25.586], [3.156, 7.795, 17.251], [8.607, 6.373, 18.241], [3.365, 9.26, 23.631], [10.365, 2.761, 25.216], [1.392, 6.545, 20.237], [1.614, 5.425, 24.115], [1.614, 6.865, 25.64], [2.983, 6.579, 13.403], [2.127, 5.231, 18.698], [5.745, 6.373, 18.228], [2.003, 1.229, 20.387], [7.597, 10.184, 15.577], [4.373, 8.378, 14.768], [2.454, 5.307, 15.792], [7.068, 4.134, 19.796], [5.203, 0.469, 14.629], [5.89, 9.504, 14.994], [5.937, 10.058, 18.318], [9.698, 8.702, 16.906], [1.553, 7.804, 15.316], [8.648, 8.774, 15.535], [1.714, 10.13, 17.194], [4.929, 5.908, 15.474], [7.259, 7.766, 20.275], [1.553, 8.458, 17.104], [6.706, 8.883, 13.366], [5.232, 9.382, 19.698], [0.752, 7.658, 18.583], [5.546, 9.192, 16.896], [5.421, 1.138, 18.096], [5.844, 5.244, 16.884], [8.732, 2.412, 18.264], [9.963, 7.389, 20.712], [10.434, 4.397, 17.008], [1.71, 4.398, 17.191], [3.229, 6.922, 15.004], [1.751, 2.698, 21.659], [9.992, 9.858, 19.739], [7.673, 9.927, 18.679]]}, "structure_after_r2SCAN": {"cell_angstrom": [10.5, 10.5, 31.0], "elements": "O O Si O O O O O O O Si O O O Si Si O O Si Si O O Si Si O O Si O Si Si O Si Si Si Si Si O Si Si O Si O Si O O O O O Si O O O O O O Si O O O O O O O Si O O Si O O O O O Hf O O Hf O O O O O Hf Hf Hf O Hf O O O O Hf O O O Hf O O Hf Hf O O O O O O O Hf O O O Hf Hf Hf O O O O O O O O Hf O O O Hf Hf Hf O Hf O Hf O O Hf O O O O Hf Hf Hf O O O O Mo O O O O O Mo V O O V O O O Mo O O O O O Mo O O O Mo Mo O O O", "tags": "0101110100101101000010010111110001110000000001010000111101111101111110002112122122111122222122111122112112122111211221212211211212222112112212211111111111111111111111111111111", "positions_angstrom": [[8.918, 8.432, 8.539], [3.157, 0.057, 12.376], [9.775, 1.052, 7.305], [8.001, 10.288, 10.275], [9.623, 8.356, 11.215], [5.6, 0.586, 11.227], [4.837, 8.443, 8.137], [10.012, 6.509, 13.12], [6.283, 1.078, 8.752], [0.777, 1.049, 6.718], [6.264, 7.991, 12.116], [5.702, 6.305, 5.708], [0.938, 10.442, 10.854], [4.858, 6.537, 10.102], [7.134, 6.383, 6.58], [1.559, 10.287, 12.349], [3.78, 4.45, 5.453], [2.109, 9.531, 5.593], [1.842, 8.138, 6.434], [5.511, 2.351, 8.107], [9.502, 8.83, 13.972], [2.535, 3.349, 7.407], [4.111, 5.93, 6.104], [7.958, 3.893, 10.572], [6.579, 3.515, 7.884], [1.191, 8.762, 12.751], [0.527, 1.28, 10.061], [4.039, 4.8, 11.854], [10.206, 8.075, 12.716], [8.476, 8.744, 10.116], [4.159, 5.885, 7.728], [8.142, 3.76, 7.606], [2.794, 3.078, 8.976], [0.764, 2.483, 12.621], [2.521, 4.417, 11.473], [10.269, 5.049, 12.467], [8.94, 2.442, 7.005], [2.239, 0.499, 6.291], [9.228, 8.556, 6.948], [8.087, 7.658, 6.179], [5.133, 6.892, 8.571], [8.111, 5.044, 6.581], [3.501, 2.99, 6.142], [4.367, 2.756, 9.176], [4.866, 2.257, 6.632], [10.476, 2.316, 11.186], [2.849, 6.98, 5.785], [6.496, 4.572, 10.708], [3.508, 9.333, 8.466], [3.264, 0.193, 7.572], [6.653, 6.576, 8.123], [2.259, 8.384, 8.003], [7.177, 7.973, 10.757], [1.218, 5.334, 11.775], [2.263, 3.007, 12.245], [4.319, 10.094, 11.355], [0.204, 7.961, 6.491], [2.437, 4.35, 9.86], [7.61, 2.308, 10.78], [5.998, 6.438, 12.474], [4.832, 8.657, 11.829], [0.895, 0.994, 13.264], [8.663, 4.085, 9.117], [6.882, 0.95, 10.278], [3.562, 9.852, 9.958], [8.964, 4.656, 11.589], [5.352, 5.536, 11.285], [1.874, 1.847, 9.411], [10.513, 3.704, 13.404], [9.102, 10.183, 6.696], [2.8, 1.732, 5.36], [9.939, 0.973, 8.925], [10.549, 8.114, 25.399], [5.449, 8.013, 21.997], [8.728, 10.238, 22.117], [7.049, 2.866, 25.402], [3.626, 2.384, 20.043], [1.802, 4.159, 25.773], [3.549, 1.391, 24.012], [5.216, 3.928, 17.675], [10.548, 9.365, 23.816], [3.549, 2.864, 25.399], [6.826, 9.491, 21.635], [10.61, 9.279, 21.737], [3.637, 7.3, 20.361], [10.628, 3.989, 21.736], [8.799, 1.72, 25.826], [3.549, 6.642, 24.014], [7.05, 6.641, 24.013], [8.798, 9.409, 25.774], [8.8, 5.528, 24.301], [1.862, 8.196, 21.818], [10.55, 6.643, 24.01], [1.798, 1.718, 25.824], [9.115, 8.206, 19.181], [0.817, 1.753, 19.601], [5.469, 2.934, 21.705], [9.012, 1.214, 19.784], [3.549, 8.115, 25.401], [5.299, 1.718, 25.825], [1.608, 0.279, 22.119], [7.725, 7.638, 15.782], [10.549, 1.392, 24.013], [5.166, 10.53, 22.2], [8.834, 4.92, 22.237], [5.3, 6.968, 25.826], [7.481, 3.406, 21.814], [7.048, 9.364, 23.817], [10.548, 4.116, 23.819], [2.45, 2.904, 17.372], [5.516, 6.546, 20.522], [5.619, 2.887, 19.536], [7.05, 8.114, 25.4], [1.838, 5.346, 22.013], [10.477, 4.904, 19.999], [5.295, 4.159, 25.774], [8.796, 4.161, 25.776], [4.588, 4.734, 20.008], [7.049, 1.392, 24.014], [7.135, 1.632, 20.481], [8.802, 6.968, 25.826], [5.299, 0.278, 24.301], [7.636, 4.801, 16.841], [9.335, 2.466, 21.441], [3.549, 4.115, 23.816], [3.774, 3.996, 21.688], [9.038, 4.575, 18.55], [1.798, 0.279, 24.298], [5.206, 5.456, 22.238], [5.299, 5.529, 24.301], [5.298, 9.409, 25.774], [8.798, 0.28, 24.3], [7.049, 4.114, 23.818], [2.932, 10.283, 20.099], [3.731, 9.028, 21.623], [1.797, 9.409, 25.772], [3.291, 7.926, 17.324], [8.832, 6.523, 18.37], [3.549, 9.363, 23.816], [10.549, 2.865, 25.402], [1.564, 6.67, 20.417], [1.798, 5.529, 24.301], [1.798, 6.968, 25.826], [3.113, 6.587, 13.574], [2.283, 5.297, 18.919], [5.917, 6.521, 18.416], [2.194, 1.352, 20.56], [7.787, 10.212, 15.552], [4.52, 8.447, 14.875], [2.595, 5.443, 15.99], [7.242, 4.28, 19.985], [5.378, 0.515, 14.599], [6.071, 9.568, 15.03], [6.144, 10.192, 18.409], [9.92, 8.775, 16.956], [1.693, 7.946, 15.41], [8.845, 8.789, 15.601], [1.838, 10.258, 17.372], [5.065, 6.032, 15.67], [7.47, 7.936, 20.44], [1.677, 8.592, 17.244], [6.79, 8.832, 13.414], [5.459, 9.524, 19.8], [0.943, 7.792, 18.741], [5.749, 9.361, 16.947], [5.658, 1.287, 18.23], [5.996, 5.385, 17.068], [8.897, 2.551, 18.439], [10.149, 7.524, 20.877], [10.616, 4.503, 17.216], [1.89, 4.493, 17.387], [3.335, 7.04, 15.158], [1.941, 2.798, 21.844], [10.162, 9.977, 19.914], [7.878, 10.078, 18.736]]}, "run_times": ["melt and quench of 2 cells with the learned potential PET-MAD, 64 runs (175 atoms): 3,344 to 6,126 s each on 4 vCPUs (AMD EPYC, Intel Xeon).", "r²SCAN relaxation, 128 runs (175 atoms): 108 to 1,922 s each on 16 vCPUs (AMD EPYC, Intel Xeon).", "HSE06 single point, 3 runs (175 atoms): 608 to 1,364 s each on 16 vCPUs (AMD EPYC, Intel Xeon)."]}